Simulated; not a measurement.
{"material": "amorphous Ge₂₄Si₁₆Sb₁₅Te₄₅", "family": "selector and phase-change alloys", "design": {"base": "Te", "second": "Ge", "second_percent": 24, "third": "Si", "third_percent": 16, "fourth": "Sb", "fourth_percent": 15}, "nominal_atomic_percent": {"Ge": 24.0, "Sb": 15.0, "Si": 16.0, "Te": 45.0}, "method": "A learned potential (a NEP) cooled 6 melts of about 100 atoms (starting temperature 1200 K) at 0.7 K/ps, under 0.3 GPa, and another, PET-MAD, annealed them. r²SCAN+rVV10 then relaxed each glass's atoms and volume at 0 K. The melts were cooled under a load, which was chosen to bring six trial glasses near their measured densities. So fast a quench leaves more disorder than a real glass has, and the composition may really crystallise or unmix. VASP then calculated the cells in r²SCAN+rVV10 at one k-point, without spin. A learned potential proposes how the ions follow a strain or a field, and directions in which it slides are pinned. That can leave one cell's modulus a fifth too high. The moduli are Voigt's averages, an upper bound. Neighbours are counted within 0.4 Å of the sum of their covalent radii but not across four-membered rings, and their means are over the atoms. The mean bond length averages each kind of bond's median. The formation energy is from the elements' crystals and molecules, with no correction. The electrons' responses are plain r²SCAN's. The spectrum is of independent electrons on a finer mesh, with the empty bands raised by HSE06's shift. Tauc's line is fitted where α is 100,000 to 400,000 per cm. The index is at 1550 nm, from that spectrum alone. The index leaves out the defects' absorption, below the Tauc gap or under 0.25 eV in r²SCAN. A nearly gapless cell's index can be a fifth from the others'.", "check_against_measurements": {"summary": "Against measurements on chalcogenide films and glasses, this method's mean error, and its root-mean-square error in a change, were: density 3% low and 4% (32 cases, and 1 with no value); Young's modulus 14% low and 20% (32 cases); index 7% high and 11% (18 cases); dielectric constant κ 4% high and 24% (8 cases, and 2 with no value); Tauc gap 22% low and 29% (27 cases). Over amorphous materials of all sorts, they were 1% high and 2% for 50 bond lengths, and 1% high and 13% for 53 coordination numbers. Between like materials the Tauc gap did no better than predicting no change. There were too few cases to judge dielectric constant κ. No formation energy or thermal conductivity was compared.", "properties": {"density": {"bar": "met", "least_change_taken_as_resolved": "10%"}, "Young's modulus": {"bar": "missed, with an error in a change of 20%, against a bar of 13% and 44% for predicting no change", "least_change_taken_as_resolved": "22%"}, "refractive index": {"bar": "missed, with an error in a change of 11%, against a bar of 3.5% and 22% for predicting no change", "least_change_taken_as_resolved": "13%"}, "mean bond length": {"bar": "missed, with an error in a change of 2.7% among films, against a bar of 2% and 22% for predicting no change", "least_change_taken_as_resolved": "4%"}, "mean coordination number": {"bar": "missed, with an error in a change of 13% (15% among films), against a bar of 10% and 69% for predicting no change", "least_change_taken_as_resolved": "17%"}}, "failed": {"Tauc gap, between like materials": "an error in a change of 29%, against a bar of 9% and 24% for predicting no change"}}, "remarks": ["Tauc's line is fitted to the cells' mean r²SCAN spectrum of independent electrons, raised by that much, where α is 100,000 to 400,000 cm⁻¹."], "density_g_per_cm3": {"mean": 5.113, "standard_error": 0.029, "cells": 6}, "youngs_modulus_gpa": {"mean": 28.17, "standard_error": 1.312, "cells": 6}, "refractive_index": {"mean": 4.236, "standard_error": 0.105, "cells": 4}, "static_dielectric_constant": {"mean": 22.524, "standard_error": 0.979, "cells": 4}, "tauc_gap_ev": {"mean": 0.701, "standard_error": 0.071, "cells": 4}, "mean_coordination": {"mean": 2.977, "standard_error": 0.018, "cells": 6}, "mean_bond_length_angstrom": {"mean": 2.636, "standard_error": 0.003, "cells": 6}, "formation_energy_ev_per_atom": {"mean": 0.067, "standard_error": 0.003, "cells": 6}, "neighbours": {"Ge": {"Ge": {"number": 0.833, "median_distance_angstrom": 2.501}, "Sb": {"number": 0.451, "median_distance_angstrom": 2.698}, "Si": {"number": 0.535, "median_distance_angstrom": 2.413}, "Te": {"number": 1.868, "median_distance_angstrom": 2.688}}, "Sb": {"Ge": {"number": 0.722, "median_distance_angstrom": 2.698}, "Sb": {"number": 0.778, "median_distance_angstrom": 2.911}, "Si": {"number": 0.322, "median_distance_angstrom": 2.635}, "Te": {"number": 1.267, "median_distance_angstrom": 2.873}}, "Si": {"Ge": {"number": 0.802, "median_distance_angstrom": 2.413}, "Sb": {"number": 0.302, "median_distance_angstrom": 2.635}, "Si": {"number": 0.854, "median_distance_angstrom": 2.357}, "Te": {"number": 2.052, "median_distance_angstrom": 2.536}}, "Te": {"Ge": {"number": 0.996, "median_distance_angstrom": 2.688}, "Sb": {"number": 0.422, "median_distance_angstrom": 2.873}, "Si": {"number": 0.73, "median_distance_angstrom": 2.536}, "Te": {"number": 0.044, "median_distance_angstrom": 2.866}}}, "spectrum": {"note": "Near and below the gap it includes the defect states that so fast a quench leaves.", "photon_energy_ev": [0.2, 0.7, 1.2, 1.7, 2.2, 2.7, 3.2, 3.7], "epsilon_2": [0.0, 1.906, 5.433, 9.481, 12.274, 14.471, 15.24, 14.694]}, "notes_on_the_results": {"remarks": ["HSE06's highest filled and lowest empty levels at Γ, which may be a defect's, lie 0.72, 0.77, 0.62, 0.80 eV apart in the cells. It puts the six levels on each side of the gap 0.30 eV further apart, on average, than r²SCAN does.", "The cells' own indices are 4.402, 3.923, 4.252, 4.355, and those cells' mean density is 5.083 g/cm³.", "These cells' mean spectrum absorbs at the index's wavelength (α is about 30,000 cm⁻¹), so that figure is the real part."]}, "run_times": ["melt and quench on a learned NEP in LAMMPS, and an anneal on PET-MAD-S 1.6, 6 runs (98 to 102 atoms): 687 to 723 s each on 4 vCPUs (Intel Xeon).", "r²SCAN+rVV10 relaxation in VASP, 6 runs (98 to 102 atoms): 450 to 1,267 s each on 16 vCPUs (AMD EPYC, Intel Xeon).", "r²SCAN response to a field in VASP, 4 runs (98 to 102 atoms): 1,453 to 3,484 s each on 16 vCPUs (AMD EPYC, Intel Xeon).", "r²SCAN+rVV10 force constants in VASP, 4 runs (98 to 102 atoms): 377 to 644 s each on 16 vCPUs (AMD EPYC, Intel Xeon).", "r²SCAN+rVV10 elastic constants in VASP, 6 runs (98 to 102 atoms): 763 to 1,511 s each on 16 vCPUs (AMD EPYC, Intel Xeon).", "HSE06 levels in VASP, 4 runs (98 to 102 atoms): 173 to 292 s each on 16 vCPUs (AMD EPYC).", "r²SCAN optical spectrum in VASP, 4 runs (98 to 102 atoms): 428 to 590 s each on 16 vCPUs (AMD EPYC, Intel Xeon)."]}